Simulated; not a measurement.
{"formula": "SrBi2Ta2O9", "space_group": "Cmc2_1", "property": "electronic permittivity and Born charges", "method": {"name": "HSE06 perturbation theory, with the ions held, on the structure from r²SCAN+rVV10", "program": "dft", "known_error": "In our tests of HSE06 on 19 crystals without moments, the electronic permittivity was typically 2% from the measured one, and at worst 35% too low."}, "notes": ["The indices and the reflectance, at normal incidence, hold well below the gap and above the vibrations, and the polarisability is by Clausius and Mossotti's relation. A single permittivity is a mean over directions, and the single index and the reflectance follow from the mean electronic permittivity. The principal indices are listed lowest first, and the birefringence is their spread.", "Tensors have x along a and y in the plane of a and b, and a Born tensor is that of the atom at its site's listed position, with a row for each direction of the field. An element's sites are numbered in the structure's order.", "The structure's stability wasn't tested in HSE06.", "The values leave out spin–orbit coupling.", "The remaining notes are on the crystal's structure and ground state.", "A crystal with this formula and space group has been made, but this one began from another, predicted structure, and needn't have the same arrangement of atoms.", "Without spin–orbit coupling, a wide gap in r²SCAN+rVV10 of an oxide of Bi is typically within about 10% of the measured edge of absorption.", "With spin–orbit coupling a gap in r²SCAN+rVV10 is usually too narrow, so it needn't be nearer the real one than the gap without."], "caution": "The crystal's structure or ground state is in some doubt; see the notes after the results.", "values": {"electronic_permittivity": 4.24, "refractive_index": 2.06, "principal_refractive_indices": [2.024, 2.068, 2.082], "birefringence": 0.058, "reflectance_below_the_gap": 0.12, "electronic_polarisability_Å3_per_formula_unit": 28.3, "electronic_permittivity_tensor": [[4.34, 0, 0], [0, 4.1, 0], [0, 0, 4.28]], "born_charges_e": [{"site": "Sr", "mean": 2.44, "tensor": [[2.25, 0, 0], [0, 2.56, 0], [0, 0.01, 2.51]]}, {"site": "Bi", "mean": 3.55, "tensor": [[4.54, 0.01, 0.39], [0.32, 2.72, -0.06], [0.37, 0.44, 3.39]]}, {"site": "Ta", "mean": 7.77, "tensor": [[7.5, 0.77, 0.03], [0.02, 8.0, -0.01], [0.02, 0.03, 7.82]]}, {"site": "O1", "mean": -2.95, "tensor": [[-4.82, 0, 0], [0, -2.06, 0], [0, 0, -1.98]]}, {"site": "O2", "mean": -3.01, "tensor": [[-1.66, -0.03, -0.03], [-0.01, -3.7, -1.95], [0, -1.93, -3.66]]}, {"site": "O3", "mean": -3.06, "tensor": [[-1.39, -0.01, 0], [-0.01, -3.9, -2.26], [0.01, -2.37, -3.89]]}, {"site": "O4", "mean": -2.67, "tensor": [[-5.97, -0.25, -0.41], [-0.63, -1.04, -0.02], [-0.18, 0.06, -1.0]]}, {"site": "O5", "mean": -2.33, "tensor": [[-1.74, 0.43, 0.46], [0.31, -2.32, 0.84], [0.17, 1.54, -2.93]]}]}, "measured": ["Measured: electronic permittivity 5.3.", "Measured on SrBi2Ta2O9 (Cmc21): refractive index 2.25 (film, at 1064 nm)."], "structure": {"cell": {"a": 30, "b": 5.529, "c": 5.512}, "sites": [["Sr", "4a", 0, 0.2452, 0], ["Bi", "8b", 0.1978, 0.2712, 0.564], ["Ta", "8b", 0.0691, 0.2536, 0.5001], ["O", "4a", 0, 0.2089, 0.5018], ["O", "8b", 0.0556, 0.5009, 0.7503], ["O", "8b", 0.0685, -0.0011, 0.2522], ["O", "8b", 0.131, 0.324, 0.5017], ["O", "8b", 0.2154, 0.39, 0.2151]], "relaxed_in": "r²SCAN+rVV10", "starting_structure": "a calculated one from the Materials Project"}, "ground_state": {"method": "r²SCAN+rVV10", "program": "dft", "energy_above_hull_meV_per_atom": 120, "magnetic_order": "none"}, "notes_on_the_results": {"notes": ["Light that passes straight through the layers has indices of 2.024 and 2.068, which differ by 0.044.", "The remaining notes are on the crystal's structure and ground state.", "The crystal's relaxation moved far from the starting structure.", "The crystal lies 120 meV per atom above another structure of this formula, a measured one (COD 1525918) in space group Cmc2_1 too but with its atoms arranged differently."]}, "run_times": {"this_property": ["HSE06 single point (28 atoms, 24 k-points): 65 s on 16 vCPUs (AMD EPYC).", "HSE06 DFPT permittivity and Born charges with their ground state (28 atoms, 24 k-points, further k-points of its own for the field's response): 4.4 min on 32 vCPUs (AMD EPYC).", "Together these used 2.6 vCPU-hours."]}}